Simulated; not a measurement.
{"title": "The residual resistivity of CuAl (space group C2/m) with vacancies on sites of Al, 6.0 for each 100 of all its sites, which is 12% of its Al sites", "composition, at.%": {"Al": 46.8, "Cu": 53.2}, "the perfect crystal": "CuAl (space group C2/m), C2/m (12)", "series": ["The residual resistivity of CuAl (space group C2/m) with vacancies on sites of Al", "The residual resistivity of CuAl (space group C2/m) with defects, about 6 for each 100 of all the crystal's sites", "The residual resistivity of aluminides with vacancies on sites of Al, about 6 for each 100 of all the crystal's sites"], "method": "The Kubo–Greenwood formula, summed by our own script on the levels and velocities of plane-wave PAW DFT in VASP 6.6.1, in r²SCAN, PBEsol and LDA, all on structures that PBEsol relaxed at 400 eV on 2×2×2 k-points. Each method has one self-consistent run on each cell, on 8 other inequivalent k-points, at 400 eV, with a Gaussian smearing of 0.1 eV and the PBE PAW datasets Al and Cu. The runs have no spin, and no moments were tried. A periodic cell conducts perfectly by itself, so each one's conductivity, as a mean over directions, was summed with an added scattering rate η of 0.1 to 0.5 eV (a Lorentzian's half width), and fitted to 1/(ρ + aη) + cη. The result is the cells' mean ρ, and the extrapolation is our own. The atoms are at rest, so it leaves out phonons, as well as grain boundaries, surfaces, spin–orbit coupling and localisation beyond the cell.", "structures found by": "Three supercells of different shapes each had 100 Al and 100 Cu sites. In each, 12 random Al atoms were taken out. Each cell was shaken and relaxed on the learned potential PET-MAD, and PBEsol then relaxed its atoms and its cell. The disorder is frozen in, and wasn't annealed. We didn't calculate whether the crystal would hold so much, or would hold it in this form, so a real film may instead have other defects, clusters or a second phase.", "our tests": "We compared about 680 of our results with about 3 defects for each 100 sites, in PBEsol, with the dilute limit by another method and program, which they needn't match exactly. In hosts with ample carriers, about 530 defects with no spin gave a median of 0.99 times that limit, with four fifths between 0.78 and 1.22 times, and all between 0.3 and 2.5. Another 70 weak scatterers, whose limit is under 5 µΩ·cm, gave 0.8 to 2.3 times, and 34 that were run with spin 0.2 to 1.9. In semimetals and other hosts with few carriers, 46 gave 0.1 to 3.3 times. That leaves out the cases that we call unresolved and ten whose guests lay in another place, and no larger amount was compared. The functionals share these errors, so their spread is no bound on them.", "lab check": "This method narrowly passed its lab check on crystals. r²SCAN (or PBEsol, for three with moments) was off by a factor of 1.32 on average, where our limit for passing is 1.35, against the measured residual resistivities of 21 crystals with 2 to 26% of vacancies or solutes. It gave 0.6 to 1.3 times the measured value, but 3.5 times for one nitride whose perfect crystal is unstable. It put in the right order all ten pairs that differ only in amount, and whose measured values differ by over 20%. None had interstitials or exchanged atoms, and none was of NiAl, TiN, Ru, Mo, Rh or Ir.", "doubts": ["Some of these results are doubtful; see the notes after them."], "results": {"r²SCAN": {"the residual resistivity, in µΩ·cm": 42.7, "the same from each cell alone, µΩ·cm": [39.2, 49.5, 39.5], "the same from η of 0.2 to 0.6 eV, µΩ·cm": 45.0, "the same for the perfect crystal, which should give zero, µΩ·cm": 1.0, "states at the Fermi level, per eV and atom": 0.25, "the perfect crystal's states there": 0.17}, "PBEsol": {"the residual resistivity, in µΩ·cm": 39.8, "the same from each cell alone, µΩ·cm": [37.0, 45.4, 37.0], "the same from η of 0.2 to 0.6 eV, µΩ·cm": 41.8, "the same for the perfect crystal, which should give zero, µΩ·cm": 1.1, "states at the Fermi level, per eV and atom": 0.27, "the perfect crystal's states there": 0.19}, "LDA": {"the residual resistivity, in µΩ·cm": 39.6, "the same from each cell alone, µΩ·cm": [36.9, 45.2, 36.8], "the same from η of 0.2 to 0.6 eV, µΩ·cm": 41.5, "the same for the perfect crystal, which should give zero, µΩ·cm": 1.1, "states at the Fermi level, per eV and atom": 0.27, "the perfect crystal's states there": 0.19}}, "the methods' range, as % of their mean": 8, "the resistivity over the number of defects for each 100 of all the sites, µΩ·cm": {"r²SCAN": 7.1, "PBEsol": 6.6, "LDA": 6.6}, "each element's rough share of the states at the Fermi level within the atoms' spheres, in r²SCAN, %": {"Al": 24, "Cu": 76}, "the relaxed cells, in PBEsol": {"density, g/cm³": 5.47, "the perfect crystal's density, g/cm³": 5.52, "swelling over the perfect crystal with as many sites, % by volume (unsure by 0.5 points or more)": -2.7, "the largest principal strain of any cell against the perfect crystal, at equal volumes, % (unsure by up to 2 points)": 2.0, "rms move of the atoms from their sites, Å": 0.13, "shortest and typical distance from an atom of the first element to the nearest of the second, Å": {"Al–Al": [2.66, 2.82], "Al–Cu": [2.33, 2.44], "Cu–Cu": [2.43, 2.5]}}, "the first cell": {"vectors, Å": [[-1.732, 6.063, 10.897], [3.867, 12.203, -5.459], [-14.039, 2.027, -5.603]], "atoms, Å": [["Al", -7.81, 16.24, 2.58], ["Al", -10.09, 10.21, -8.55], ["Al", -9.51, 10.16, -5.61], ["Al", -4.49, 16.19, 0.08], ["Al", -3.91, 12.19, -2.91], ["Al", -7.98, 12.13, -3.09], ["Al", -0.09, 12.15, -2.52], ["Al", -7.37, 12.14, -0.19], ["Al", -0.72, 12.16, -5.37], ["Al", -7.84, 12.17, 2.6], ["Al", -11.84, 12.08, 2.34], ["Al", -3.97, 12.18, 2.84], ["Al", -9.52, 6.09, -5.62], ["Al", -2.08, 14.31, 2.74], ["Al", -5.7, 14.35, 2.44], ["Al", 1.99, 14.25, 2.9], ["Al", -3.52, 8.15, -5.54], ["Al", 1.41, 14.21, -0.04], ["Al", -4.23, 8.05, -2.64], ["Al", -7.86, 8.02, -2.96], ["Al", -0.07, 8.19, -2.5], ["Al", -2.42, 14.24, 5.52], ["Al", -7.51, 8.08, 2.23], ["Al", -11.92, 8.21, 2.26], ["Al", -3.91, 7.99, 2.97], ["Al", -11.25, 8.1, 5.19], ["Al", -4.46, 8.14, 0.13], ["Al", -2.02, 10.11, -3.04], ["Al", -8.17, 12.22, -8.09], ["Al", -1.45, 10.14, -0.09], ["Al", -10.49, 18.27, -0.1], ["Al", -1.86, 10.12, 2.7], ["Al", -5.78, 10.17, 2.43], ["Al", -12.08, 12.15, -2.69], ["Al", -5.26, 10.16, 5.45], ["Al", 1.43, 10.16, -0.15], ["Al", -4.27, 4.17, -2.59], ["Al", -7.88, 4.3, -3.04], ["Al", -1.82, 10.01, 8.38], ["Al", -7.35, 4.06, -0.2], ["Al", -2.38, 10.14, 5.47], ["Al", -10.0, 14.21, -2.88], ["Al", 0.12, 12.21, 2.51], ["Al", -6.04, 14.18, -2.63], ["Al", 0.68, 12.13, 5.41], ["Al", -6.61, 14.21, -5.57], ["Al", 1.89, 6.08, -2.7], ["Al", -2.02, 6.07, -2.93], ["Al", -9.92, 14.19, 2.8], ["Al", -1.41, 6.08, 0.09], ["Al", -10.48, 14.19, -0.1], ["Al", -4.04, 16.23, -2.8], ["Al", -7.95, 16.28, -3.1], ["Al", -7.35, 16.22, -0.2], ["Al", -4.5, 4.11, 0.23], ["Al", -5.73, 5.86, 2.42], ["Al", -5.25, 6.07, 5.35], ["Al", -12.58, 8.12, -5.45], ["Al", -2.07, 18.19, 2.77], ["Al", -5.63, 18.08, 2.55], ["Al", -2.43, 6.11, 5.53], ["Al", -10.13, 10.06, -2.77], ["Al", 0.21, 7.88, 2.6], ["Al", -6.05, 10.2, -2.59], ["Al", -6.65, 10.18, -5.55], ["Al", -3.63, 7.91, 7.94], ["Al", -9.9, 10.09, 2.83], ["Al", -1.43, 2.03, -0.07], ["Al", -10.48, 10.14, -0.04], ["Al", -1.96, 2.06, 2.71], ["Al", -1.9, 14.3, -2.98], ["Al", -12.11, 4.08, -2.72], ["Al", -1.41, 14.23, -0.07], ["Al", -12.64, 4.04, -5.74], ["Al", -10.13, 6.18, -2.77], ["Al", 0.14, 4.4, 2.53], ["Al", -13.35, 6.14, -0.22], ["Al", -6.63, 6.1, -5.39], ["Al", -14.0, 6.16, 2.62], ["Al", 0.15, 16.37, 2.49], ["Al", -9.91, 6.18, 2.82], ["Al", 0.7, 16.23, 5.48], ["Al", -10.52, 6.11, -0.05], ["Al", -9.85, 2.01, -2.92], ["Al", -10.12, 14.16, -8.6], ["Al", -6.14, 2.04, -2.62], ["Al", -9.52, 14.2, -5.7], ["Al", -8.41, 8.09, 5.25], ["Cu", -11.92, 16.21, -0.16], ["Cu", -9.71, 16.23, 1.13], ["Cu", -4.31, 10.18, -6.73], ["Cu", -11.87, 10.14, -6.92], ["Cu", -2.2, 16.25, 1.25], ["Cu", -8.08, 12.2, -5.59], ["Cu", -5.86, 12.19, -4.32], ["Cu", -2.22, 12.19, -1.24], ["Cu", -9.77, 12.17, -1.41], ["Cu", 1.71, 12.18, -4.16], ["Cu", -11.92, 12.14, -0.16], ["Cu", -9.74, 12.18, 1.15], ["Cu", -6.03, 12.17, 4.15], ["Cu", -11.89, 6.09, -6.92], ["Cu", -2.06, 12.18, 1.29], ["Cu", -5.93, 14.17, -0.1], ["Cu", -3.74, 13.99, 1.04], ["Cu", -0.08, 14.2, 4.15], ["Cu", -7.65, 14.17, 4.03], ["Cu", -10.22, 16.26, -4.34], ["Cu", -8.08, 8.12, -5.52], ["Cu", -5.86, 8.19, -4.35], ["Cu", -2.17, 8.09, -1.3], ["Cu", -9.7, 8.13, -1.33], ["Cu", -0.03, 14.19, 6.73], ["Cu", -11.96, 8.17, -0.23], ["Cu", -9.71, 8.12, 1.18], ["Cu", -6.06, 8.15, 4.16], ["Cu", -13.57, 8.09, 4.02], ["Cu", -2.12, 8.13, 1.31], ["Cu", -2.13, 10.19, -5.57], ["Cu", 0.17, 10.17, -4.12], ["Cu", -10.33, 12.17, -6.93], ["Cu", -3.8, 10.15, -1.34], ["Cu", -8.11, 18.27, 1.11], ["Cu", -5.96, 10.09, -0.08], ["Cu", -3.73, 10.28, 1.16], ["Cu", -0.06, 10.04, 4.26], ["Cu", -7.64, 10.14, 4.03], ["Cu", -10.24, 12.19, -4.32], ["Cu", -9.8, 10.14, 5.33], ["Cu", -7.59, 10.04, 6.56], ["Cu", -2.2, 4.07, -1.27], ["Cu", -9.78, 4.04, -1.45], ["Cu", -0.01, 10.1, 6.76], ["Cu", 0.02, 12.17, -0.03], ["Cu", -11.85, 14.2, -4.36], ["Cu", -8.12, 14.19, -1.42], ["Cu", -1.69, 12.2, 4.14], ["Cu", -4.24, 14.22, -4.28], ["Cu", -3.84, 12.18, 5.42], ["Cu", -1.68, 12.18, 6.7], ["Cu", -10.25, 8.12, -6.85], ["Cu", -3.75, 6.11, -1.19], ["Cu", -8.08, 14.19, 1.15], ["Cu", -11.93, 4.05, -0.16], ["Cu", -9.73, 4.04, 1.12], ["Cu", -2.17, 16.24, -1.3], ["Cu", -9.77, 16.24, -1.45], ["Cu", -2.18, 4.06, 1.36], ["Cu", -5.97, 6.16, -0.1], ["Cu", -3.6, 6.12, 1.34], ["Cu", -0.19, 6.15, 4.31], ["Cu", -7.63, 6.09, 3.99], ["Cu", -10.3, 8.12, -4.28], ["Cu", -5.93, 18.25, -0.08], ["Cu", -7.58, 6.13, 6.52], ["Cu", -0.08, 18.26, 4.2], ["Cu", -5.9, 12.19, -6.88], ["Cu", -14.16, 8.14, 1.18], ["Cu", 0.02, 8.12, 0.03], ["Cu", -11.84, 10.23, -4.4], ["Cu", -8.14, 10.12, -1.39], ["Cu", -1.7, 8.1, 4.12], ["Cu", -4.25, 10.17, -4.25], ["Cu", -3.85, 8.13, 5.44], ["Cu", -1.55, 8.15, 6.64], ["Cu", -12.07, 10.14, 3.99], ["Cu", -3.81, 2.04, -1.36], ["Cu", -8.12, 10.16, 1.13], ["Cu", -5.94, 2.04, -0.05], ["Cu", -3.74, 1.97, 1.16], ["Cu", -10.26, 16.27, -6.86], ["Cu", -3.79, 14.19, -1.41], ["Cu", -10.2, 4.06, -4.28], ["Cu", 0.01, 4.07, 0.02], ["Cu", -11.85, 6.0, -4.39], ["Cu", -8.17, 6.12, -1.33], ["Cu", -1.72, 4.09, 4.08], ["Cu", -4.34, 6.11, -4.17], ["Cu", -3.86, 4.06, 5.41], ["Cu", -1.67, 4.0, 6.59], ["Cu", -8.14, 18.23, -1.45], ["Cu", -1.64, 16.23, 4.21], ["Cu", -8.12, 6.03, 1.15], ["Cu", -1.74, 6.05, 10.82], ["Cu", -11.85, 2.06, -4.32], ["Cu", -4.27, 14.13, -6.74], ["Cu", 2.17, 12.2, -1.34], ["Cu", -5.94, 8.1, 6.76]]}, "notes_on_the_results": {"doubts": ["These vacancies began as plain ones. In our other runs a lone one on some or all of those sites is only metastable, as it's lower once an atom of the other element has moved into it. We didn't calculate that form's resistivity."]}, "run_times": ["relaxations with the learned potential PET-MAD, and not DFT, 4 runs (188 to 200 atoms): 27 to 825 s each on 4 vCPUs (Intel Xeon).", "PBEsol relaxation, in VASP, 5 runs (188 to 200 atoms): 1,139 to 5,533 s each on 32 vCPUs (AMD EPYC).", "r²SCAN single point with optical matrix elements, in VASP, 6 runs (188 to 200 atoms): 2,414 to 3,829 s each on 32 vCPUs (AMD EPYC, Intel Xeon).", "PBEsol single point with optical matrix elements, in VASP, 6 runs (188 to 200 atoms): 1,079 to 2,183 s each on 32 vCPUs (AMD EPYC, Intel Xeon).", "LDA single point with optical matrix elements, in VASP, 6 runs (188 to 200 atoms): 1,241 to 2,407 s each on 32 vCPUs (AMD EPYC, Intel Xeon)."]}